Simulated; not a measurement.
{"formula": "BaGeIrO6", "space_group": "P312", "property": "dielectric response", "method": {"name": "r²SCAN finite displacements for the vibrations and the Born charges, by forces and Berry phases, and HSE06 perturbation theory for the electronic permittivity, at 0 K, in its magnetic order and averaged over that order's domains", "program": "dft", "known_error": "In our tests of this method on magnetic insulators in which HSE06 gave a value, most of them with a U, the electronic permittivity was typically 5% from the measured one (12 crystals, whose mean errors reached 10%), and the static one typically 7% (15, many measured at room temperature, whose mean errors reached 21%), but no tested crystal had a moment on a 4d or 5d metal."}, "notes": ["Perturbation theory here doesn't take r²SCAN with spin, so the electronic permittivity is HSE06's, on the same structure.", "The indices and the reflectance, at normal incidence, hold well below the gap and above the vibrations, and the polarisability is by Clausius and Mossotti's relation. A single permittivity is a mean over directions, and the single index and the reflectance follow from the mean electronic permittivity. The principal indices are listed lowest first, and the birefringence is their spread.", "Tensors have x along a and y in the plane of a and b, and a Born tensor is that of the atom at its site's listed position, with a row for each direction of the field.", "The listed frequencies are harmonic, at Γ and transverse, with each degenerate set given once. Stability away from Γ wasn't calculated.", "The static permittivity is for a cell that keeps its shape, so it leaves out any part from a piezoelectric strain.", "The values leave out spin–orbit coupling.", "The remaining notes are on the crystal's structure and ground state.", "The magnetic orders were compared without spin–orbit coupling, which is strong on Ir, and can change which is lowest.", "r²SCAN can choose the wrong magnetic order, or give one to a crystal that really has none."], "caution": "Some of these results are doubtful; see the notes after them.", "structure": {"cell": {"a": 5.109, "c": 5.809}, "sites": [["Ba", "1a", 0, 0, 0], ["Ge", "1d", "1/3", "2/3", 0.5], ["Ir", "1f", "2/3", "1/3", 0.5], ["O", "6l", 0.0039, 0.3833, 0.6831]], "relaxed_in": "r²SCAN", "starting_structure": "a calculated one from the Alexandria database"}, "values": {"static_permittivity": 13.9, "electronic_permittivity": 4.72, "ionic_permittivity": 9.2, "refractive_index": 2.17, "principal_refractive_indices": [1.881, 2.305, 2.305], "birefringence": 0.424, "reflectance_below_the_gap": 0.137, "electronic_polarisability_Å3_per_formula_unit": 17.4, "static_permittivity_tensor": [[16.3, 0, 0], [0, 16.3, 0], [0, 0, 9.25]], "electronic_permittivity_tensor": [[5.31, 0, 0], [0, 5.31, 0], [0, 0, 3.54]], "born_charges_e": [{"site": "Ba", "mean": 3.01, "tensor": [[2.41, 0, 0], [0, 2.41, 0], [0, 0, 4.21]]}, {"site": "Ge", "mean": 4.36, "tensor": [[6.12, 0, 0], [0, 6.12, 0], [0, 0, 0.85]]}, {"site": "Ir", "mean": 4.82, "tensor": [[5.57, 0, 0], [0, 5.57, 0], [0, 0, 3.33]]}, {"site": "O", "mean": -2.03, "tensor": [[-3.08, -0.56, -0.64], [-0.68, -1.61, -0.05], [-0.67, 0.24, -1.4]]}], "infrared_active_frequencies_cm-1": [88, 118, 146, 217, 254, 288, 314, 446, 496, 503, 580, 645, 663], "permittivity_that_each_adds": [2.17, 1.43, 0.12, 0.15, 0.04, 2.44, 0.38, 0.16, 1.91, 0.1, 0.02, 0.22, 0.07], "other_optical_frequencies_cm-1": [299, 629, 730], "highest_polar_longitudinal_frequency_cm-1": 710}, "ground_state": {"method": "r²SCAN", "program": "dft", "energy_above_hull_meV_per_atom": 22, "magnetic_order": "antiferromagnetic", "kind_of_order_is_decided_in_this_method": false}, "notes_on_the_results": {"notes": ["Of the 9.20 that the ions add to the mean permittivity, 2.44 comes from the vibration at 288 cm⁻¹ (kinetic energy 64% Ge and 30% O), 2.17 from that at 88 cm⁻¹ (72% Ba and 15% Ir) and 1.91 from that at 496 cm⁻¹ (89% O). The polar vibrations' mean frequency, weighted by what each adds and taken over inverse squares, is 145 cm⁻¹.", "The lowest optical vibration's kinetic energy is 72% Ba and 15% Ir, and the highest one's 100% O.", "Where the gap without exact exchange is narrow or closed, as it is here, HSE06's electronic permittivity can be far off.", "Whether it has a gap depends on its magnetic state, since it is a metal in at least one other that was tried.", "For comparison, the crystal was relaxed again and calculated wholly in PBEsol, with a U of 2.5 eV on Ir. Its volume there is 0.9% smaller. Its gap on the k-mesh is then 0.33 eV. That gives a mean electronic permittivity of 8.14 and a static one of 17.5, with the lowest vibration at 87 cm⁻¹. That relaxation, and any run in PBEsol with phonons or Berry phases, count in this record's times, but not in its values.", "The remaining notes are on the crystal's structure and ground state.", "The magnetic order is undecided, since the states that were compared may fill their orbitals differently.", "Without a U, the gap in r²SCAN of a compound with moments on an open d shell can be several times too narrow."]}, "run_times": {"this_property": ["r²SCAN finite-difference Γ-point phonons with their ground state (18 atoms, 150 k-points, spin-polarised): 16 min on 16 vCPUs (Intel Xeon).", "r²SCAN single point with Berry-phase polarisation, 28 runs (18 atoms, 280 k-points, spin-polarised): 37 s to 2.0 min each on 16 vCPUs (Intel Xeon), summing to 37 min.", "HSE06 single point (18 atoms, 36 k-points, spin-polarised): 69 s on 16 vCPUs (Intel Xeon).", "HSE06 DFPT permittivity and Born charges with their ground state (18 atoms, 36 k-points, further k-points of its own for the field's response, spin-polarised): 9.6 min on 32 vCPUs (Intel Xeon).", "PBEsol+U single point, 12 runs (18 atoms, spin-polarised): from 10 s (24 k-points, light settings) to 31 s (36 k-points) on 4 vCPUs (AMD EPYC), summing to 4.0 min.", "PBEsol+U single point, 2 runs (18 atoms, spin-polarised): 17 s (150 k-points) and 21 s (192 k-points) on 16 vCPUs (AMD EPYC).", "PBEsol+U search for the lowest filling of the orbitals, 2 runs (18 atoms, 12 k-points, spin-polarised, light settings): 7 to 13 s each on 4 vCPUs (AMD EPYC).", "PBEsol+U relaxation (18 atoms, 72 k-points, spin-polarised, 6 steps): 32 s on 16 vCPUs (AMD EPYC).", "PBEsol+U single point with band energies, 3 runs (18 atoms, 150 k-points, spin-polarised): from 22 s (bands at 19 k-points) to 58 s (bands at 176 k-points) on 16 vCPUs (AMD EPYC), summing to 1.8 min.", "PBEsol+U DFPT Γ-point phonons, permittivity and Born charges with their ground state (18 atoms, 150 k-points, further k-points of its own for the field's response, spin-polarised): 7.6 min on 16 vCPUs (Intel Xeon).", "Together these used 23 vCPU-hours."]}}